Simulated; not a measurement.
{"formula": "La2MnNi3As4", "space_group": "P-4m2", "property": "altermagnetism and spin splitting", "method": {"name": "r²SCAN", "program": "dft", "known_error": "Its classing of a given order agreed with a second analysis for all 137 antiferromagnets in our tests, so it is as sure as the calculated order and structure."}, "notes": ["In the calculated order, spins are opposed in all of the Mn–Mn pairs at 4.27 Å and in none at 6.03 Å. The real crystal's pattern can be another.", "The remaining notes are on the crystal's structure and ground state.", "r²SCAN can give a metal moments that are too large, or that the real one lacks, and can choose the wrong order."], "structure": {"cell": {"a": 4.267, "c": 9.719}, "sites": [["La", "2g", 0, 0.5, 0.259], ["Mn", "1a", 0, 0, 0], ["Ni", "1b", 0.5, 0.5, 0], ["Ni", "2g", 0, 0.5, 0.6094], ["As", "1c", 0.5, 0.5, 0.5], ["As", "1d", 0, 0, 0.5], ["As", "2g", 0, 0.5, 0.8614]], "relaxed_in": "r²SCAN", "starting_structure": "a calculated one from the Alexandria database"}, "values": {"is_altermagnet": false, "largest_spin_moment_within_a_sphere_μB": 3.71}, "ground_state": {"method": "r²SCAN", "program": "dft", "energy_above_hull_meV_per_atom": 36, "magnetic_order": "antiferromagnetic"}, "notes_on_the_results": {"notes": ["It isn't an altermagnet, since a translation takes one spin's atoms to the other's, which makes the two spins' bands the same at every k-point. None of the orders that were searched is one."]}}